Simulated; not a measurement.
{"formula": "LaRhPt4", "space_group": "Cmmm", "property": "electric field gradients and quadrupole couplings", "method": {"name": "r²SCAN", "program": "dft", "known_error": "These runs use's own PAW data, which differ from the ground state's."}, "notes": ["The gradients are for atoms at rest. Vzz is the tensor's principal value of largest size. A coupling is the size of eQVzz/h, for the isotope's tabulated quadrupole moment Q (Stone, IAEA, INDC(NDS)-0833, 2021). A site's number counts its element's sites in the structure's order.", "Spin–orbit coupling is left out, which can move the gradients at and beside Pt. In our tests it moved some heavy elements' by next to nothing, and Bi's in Bi₂Se₃ by over half."], "caution": "Some of these results are doubtful; see the notes after them.", "values": {"sites": {"La": {"Vzz_1e21_V_per_m2": 14.3, "asymmetry": 0.12, "isotope": "139La", "quadrupole_coupling_size_MHz": 71.1, "highest_NQR_line_MHz": 15.2}, "Rh": {"Vzz_1e21_V_per_m2": -2.24, "asymmetry": 0.58}, "Pt1": {"Vzz_1e21_V_per_m2": 17.8, "asymmetry": 0.86, "Vzz_axis": "at 58° to its shortest bond (to Rh)"}, "Pt2": {"Vzz_1e21_V_per_m2": -15.7, "asymmetry": 0.14, "Vzz_axis": "along c"}}}, "structure": {"cell": {"a": 5.421, "b": 9.301, "c": 4.374}, "sites": [["La", "2a", 0, 0, 0], ["Rh", "2c", 0.5, 0, 0.5], ["Pt", "4f", 0.25, 0.25, 0.5], ["Pt", "4i", 0, 0.337, 0]], "relaxed_in": "r²SCAN", "starting_structure": "a guess, made by putting other elements into another crystal's structure, and relaxing or resizing it with learned potentials"}, "ground_state": {"method": "r²SCAN", "program": "dft", "energy_above_hull_meV_per_atom": 0, "magnetic_order": "none"}, "notes_on_the_results": {"notes": ["By Löwdin's projections in the DFT code, Pt1's d orbitals hold 8.92 electrons, and dxy + dx²−y² − (dxz + dyz)/2 − dz² is −0.18, with z along the axis of Vzz; Pt2's d orbitals hold 8.95 electrons, and dxy + dx²−y² − (dxz + dyz)/2 − dz² is +0.23, with z along the axis of Vzz. These counts move charge from anions to cations, so they compare only between sites with like neighbours, and to about 0.03 electron. A positive imbalance makes Vzz more positive, but uneven p orbitals, which aren't counted, often outweigh it.", "The gradient at Pt1 and Pt2 is what is left of large parts that cancel.", "At La and Rh, a coarser mesh of k-points may change the gradient by up to a quarter, or by 0.04 × 10²¹ V/m² where it is small.", "We haven't compared a gradient at Pt1 and Pt2 with measurement, so the known error doesn't cover it.", "Where the asymmetry is near 1, Vzz's sign and axis say little."]}, "run_times": {"this_property": ["r²SCAN single point with electric field gradients (6 atoms, 3,510 k-points): 2.9 min on 4 vCPUs (Intel Xeon).", "r²SCAN single point with electric field gradients on a coarser k-mesh as a check (6 atoms, 1,728 k-points): 44 s on 4 vCPUs (Intel Xeon).", "r²SCAN single point (6 atoms, 891 k-points): 29 s on 4 vCPUs (AMD EPYC).", "Together these used 16 vCPU-minutes."]}}